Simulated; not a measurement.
{"material": "amorphous Al₂O₃ on In₂AsP", "family": "amorphous insulators on silicon, germanium and other cubic channels", "design": {"channel": "In2AsP", "host": "Al", "guest": null, "share": 0.4, "nitrogen": 0}, "what": "one periodic stack of amorphous Al₂O₃ and In₂AsP(001), with two interfaces", "formula": "Al70In48As20O117P20", "method": "A stack is periodic, with two abrupt interfaces on In₂AsP(001), and has no native oxide, interlayer, hydrogen or fixed charge. Both of the channel's faces end in In. The insulator has just enough extra anions to take the electrons of the faces' cut bonds. The channel is an unstrained, ordered cell of eight atoms, and not a random alloy. The insulator was melted and quenched between the faces by the learned potential PET-MAD, with every mass set to 25 u, under restraints that keep the channel whole, its back bonds free of anions, the anions apart and the film unpolarised. Then r²SCAN relaxed it for up to about eight steps at one k-point, with the channel's inner planes held, and lined up the two sides by the potentials at their atoms. The insulator's edges are medians over 6 cells of the glass alone, which PET-MAD quenched and r²SCAN relaxed. They are from PBE0 with 1/ε∞ of exact exchange, in one snapshot of PET-MAD's zero-point and 300 K vibrations. The channel's edges are HSE06's at r²SCAN's lattice, with the valence edge raised as spin–orbit coupling raises r²SCAN's. The code is our DFT code, but for the channel's lattice and spin–orbit shift and the glass's ε∞, which are VASP's.", "check_against_measurements": {"summary": "This method failed its check, against internal photoemission from one group on 12 channels and photoemission from seven groups on silicon. Between channels, a change in the insulator's conduction edge over the channel's valence edge was 0.68 eV off (root mean square), where 0.5 was allowed and predicting no change gives 0.70. A change of insulator was 0.69 eV off for electrons, against 0.64, and 0.87 for holes, against 0.92. Without silica, both were about twice as far off as predicting no change. Against internal photoemission, the conduction edges of insulators other than silica lay 0.5 eV too low on silicon, on average, and 0.5 eV too high on germanium. Barriers for holes were 0.7 eV too high on average, and Al₂O₃'s and HfO₂'s on silicon 0.9 to 2.3 eV too high. Nine of the alloy channels weren't compared, SiGe among them. The channel's gap, which the barrier for electrons subtracts, is unchecked, as are the density, the permittivity and the bonds.", "properties": {}}, "caveats": ["The potential feels no long-range field, and it sets where the ions near the interface end up, and so the interface's dipole. Melting eight pairs again in r²SCAN moved their mean barriers by up to 0.7 eV, and the standard errors leave that out.", "A stack has a gap if r²SCAN gives it over 0.3 eV at its one k-point. The others are averaged in, and the mean is unsound if they are the majority.", "By our own rule, a cell is partly crystallised if its cations' strongest Bragg peak is over half a perfect crystal's. Glassy ones have 0.15 to 0.4 of it, and some lie between.", "The hybrid's gaps of these glasses can miss those of real films by about 2 eV either way. Silica's is 9.9 eV against a measured 8.9 (Afanas'ev and Stesmans, 2000)."], "this_stack": {"electron_barrier_ev": 3.302, "hole_barrier_ev": 3.204, "r2scan_gap_at_one_k_point_ev": 1.458}, "mean_of_all_stacks": {"electron_barrier_ev": 3.245, "hole_barrier_ev": 3.261, "percent_with_a_gap": 100.0}, "partly_crystallised": false, "strongest_bragg_peak_of_the_cations": 0.223, "mean_atom_of_the_channel_faces": {"bonds_to_insulator_anions": 2.312, "bonds_to_insulator_cations": 0.312, "bonds_along_the_face": 0.0, "share_with_under_four_bonds": 0.0}, "largest_force_left_ev_angstrom": 0.087, "quench_ps": 13.8, "structure_from_learned_potential": {"lattice_angstrom": [[12.012, 0.0, 0.0], [0.0, 12.012, 0.0], [0.0, 0.0, 31.781]], "sites_fractional": [["In", 0.9704, 0.9645, 0.4756], ["In", 0.3106, 0.1888, 0.4927], ["In", 0.0334, 0.5124, 0.4702], ["In", 0.2382, 0.7464, 0.472], ["In", 0.4999, 0.9904, 0.4734], ["In", 0.7365, 0.2199, 0.4689], ["In", 0.5215, 0.523, 0.4583], ["In", 0.7437, 0.7474, 0.4644], ["P", 0.1418, 0.3671, 0.4274], ["As", 0.3773, 0.1138, 0.4221], ["P", 0.1148, 0.8717, 0.4265], ["As", 0.3637, 0.6262, 0.421], ["P", 0.6306, 0.366, 0.4251], ["As", 0.8866, 0.1189, 0.425], ["P", 0.6166, 0.8718, 0.4224], ["As", 0.88, 0.6163, 0.4255], ["In", 0.0141, 0.259, 0.3794], ["In", 0.2356, 0.9948, 0.3778], ["In", 0.0012, 0.746, 0.3772], ["In", 0.238, 0.492, 0.3766], ["In", 0.5031, 0.2494, 0.3768], ["In", 0.7447, 0.0, 0.3784], ["In", 0.4995, 0.7479, 0.376], ["In", 0.7488, 0.4977, 0.3772], ["P", 0.125, 0.125, 0.3307], ["As", 0.375, 0.375, 0.3307], ["P", 0.125, 0.625, 0.3307], ["As", 0.375, 0.875, 0.3307], ["P", 0.625, 0.125, 0.3307], ["As", 0.875, 0.375, 0.3307], ["P", 0.625, 0.625, 0.3307], ["As", 0.875, 0.875, 0.3307], ["In", 0.004, 0.0, 0.2835], ["In", 0.246, 0.25, 0.2835], ["In", 0.004, 0.5, 0.2835], ["In", 0.246, 0.75, 0.2835], ["In", 0.504, 0.0, 0.2835], ["In", 0.746, 0.25, 0.2835], ["In", 0.504, 0.5, 0.2835], ["In", 0.746, 0.75, 0.2835], ["P", 0.125, 0.375, 0.2362], ["As", 0.375, 0.125, 0.2362], ["P", 0.125, 0.875, 0.2362], ["As", 0.375, 0.625, 0.2362], ["P", 0.625, 0.375, 0.2362], ["As", 0.875, 0.125, 0.2362], ["P", 0.625, 0.875, 0.2362], ["As", 0.875, 0.625, 0.2362], ["In", 0.004, 0.25, 0.189], ["In", 0.246, 0.0, 0.189], ["In", 0.004, 0.75, 0.189], ["In", 0.246, 0.5, 0.189], ["In", 0.504, 0.25, 0.189], ["In", 0.746, 0.0, 0.189], ["In", 0.504, 0.75, 0.189], ["In", 0.746, 0.5, 0.189], ["P", 0.125, 0.125, 0.1417], ["As", 0.375, 0.375, 0.1417], ["P", 0.125, 0.625, 0.1417], ["As", 0.375, 0.875, 0.1417], ["P", 0.625, 0.125, 0.1417], ["As", 0.875, 0.375, 0.1417], ["P", 0.625, 0.625, 0.1417], ["As", 0.875, 0.875, 0.1417], ["In", 0.0056, 0.9959, 0.0938], ["In", 0.244, 0.2527, 0.0995], ["In", 0.9977, 0.5076, 0.0962], ["In", 0.2613, 0.7391, 0.0937], ["In", 0.5079, 0.9969, 0.0922], ["In", 0.7466, 0.2473, 0.0948], ["In", 0.5025, 0.5049, 0.0936], ["In", 0.7495, 0.7488, 0.0923], ["P", 0.1298, 0.3844, 0.0574], ["As", 0.3788, 0.1449, 0.0517], ["P", 0.1381, 0.8668, 0.0496], ["As", 0.3931, 0.6302, 0.0401], ["P", 0.6289, 0.3783, 0.0474], ["As", 0.8892, 0.1372, 0.048], ["P", 0.6284, 0.8636, 0.0409], ["As", 0.8919, 0.6349, 0.042], ["In", 0.0353, 0.2647, 0.0018], ["In", 0.246, 0.0125, 0.0097], ["In", 0.058, 0.7333, 0.9949], ["In", 0.2473, 0.4921, 0.0017], ["In", 0.4684, 0.3046, 0.0031], ["In", 0.7542, 0.0115, 0.0076], ["In", 0.5471, 0.7289, 0.9765], ["In", 0.7675, 0.4899, 0.003], ["O", 0.3899, 0.1816, 0.863], ["O", 0.0456, 0.0131, 0.6908], ["O", 0.625, 0.1264, 0.6563], ["Al", 0.8106, 0.9485, 0.6814], ["O", 0.8485, 0.078, 0.6572], ["O", 0.0157, 0.8381, 0.8563], ["O", 0.4646, 0.5226, 0.6546], ["Al", 0.2873, 0.679, 0.9256], ["Al", 0.0145, 0.4632, 0.5707], ["O", 0.3341, 0.4264, 0.7422], ["Al", 0.4523, 0.059, 0.5764], ["O", 0.0383, 0.2274, 0.6662], ["O", 0.9058, 0.4555, 0.8327], ["Al", 0.8893, 0.3334, 0.9266], ["Al", 0.5833, 0.488, 0.6179], ["O", 0.532, 0.5965, 0.8084], ["O", 0.9439, 0.7856, 0.565], ["O", 0.3863, 0.1564, 0.6125], ["O", 0.9959, 0.8105, 0.9454], ["O", 0.1606, 0.1925, 0.5273], ["O", 0.6039, 0.2061, 0.8547], ["O", 0.802, 0.8662, 0.8822], ["O", 0.7357, 0.5632, 0.7651], ["Al", 0.9818, 0.0051, 0.7403], ["O", 0.2313, 0.0113, 0.8334], ["O", 0.6725, 0.7968, 0.8272], ["O", 0.1515, 0.7969, 0.5605], ["O", 0.481, 0.3037, 0.6813], ["Al", 0.8741, 0.5335, 0.7493], ["Al", 0.2202, 0.3476, 0.7647], ["Al", 0.0845, 0.1152, 0.5638], ["O", 0.5128, 0.9136, 0.7349], ["O", 0.7013, 0.1927, 0.7227], ["Al", 0.7011, 0.9466, 0.9205], ["O", 0.6249, 0.641, 0.4888], ["Al", 0.3306, 0.2337, 0.9077], ["Al", 0.9033, 0.1071, 0.9199], ["O", 0.3077, 0.7544, 0.7231], ["O", 0.7476, 0.9629, 0.5743], ["Al", 0.0535, 0.6757, 0.5524], ["Al", 0.8243, 0.3567, 0.804], ["Al", 0.5141, 0.0856, 0.862], ["Al", 0.563, 0.3434, 0.8455], ["Al", 0.9949, 0.9832, 0.8413], ["O", 0.8195, 0.2087, 0.8937], ["Al", 0.1933, 0.9334, 0.7901], ["Al", 0.488, 0.0661, 0.9545], ["O", 0.5177, 0.9413, 0.6044], ["O", 0.688, 0.4034, 0.8224], ["O", 0.4685, 0.7942, 0.6722], ["Al", 0.3638, 0.6729, 0.8469], ["O", 0.6732, 0.6007, 0.868], ["Al", 0.0398, 0.5042, 0.8135], ["Al", 0.7009, 0.0813, 0.5424], ["O", 0.8984, 0.3903, 0.7563], ["O", 0.3156, 0.3434, 0.526], ["Al", 0.4308, 0.4392, 0.6983], ["Al", 0.6663, 0.5459, 0.8156], ["Al", 0.5497, 0.7457, 0.7997], ["O", 0.0977, 0.5755, 0.5913], ["O", 0.0532, 0.9886, 0.7896], ["O", 0.8739, 0.3684, 0.9808], ["O", 0.6274, 0.0362, 0.9594], ["O", 0.2957, 0.3761, 0.8991], ["O", 0.5296, 0.6139, 0.5908], ["O", 0.0118, 0.9507, 0.6205], ["O", 0.0561, 0.5999, 0.8567], ["Al", 0.765, 0.1998, 0.6668], ["Al", 0.928, 0.7987, 0.8997], ["O", 0.1129, 0.6486, 0.5001], ["O", 0.6752, 0.0271, 0.7877], ["O", 0.1236, 0.3275, 0.7231], ["Al", 0.5647, 0.1914, 0.6993], ["O", 0.7327, 0.7105, 0.5554], ["O", 0.3578, 0.7557, 0.6002], ["O", 0.6611, 0.0184, 0.8708], ["O", 0.6945, 0.5005, 0.5701], ["O", 0.3188, 0.9653, 0.5879], ["O", 0.1464, 0.6324, 0.7292], ["O", 0.4332, 0.7872, 0.8269], ["O", 0.4178, 0.0763, 0.5223], ["O", 0.5036, 0.4958, 0.5209], ["O", 0.6455, 0.8039, 0.9254], ["Al", 0.8116, 0.5905, 0.5736], ["Al", 0.1753, 0.2723, 0.6738], ["O", 0.9779, 0.6053, 0.7792], ["O", 0.4534, 0.3858, 0.8158], ["O", 0.0166, 0.8375, 0.73], ["Al", 0.8285, 0.6846, 0.666], ["O", 0.4586, 0.0023, 0.9042], ["O", 0.9338, 0.157, 0.7438], ["O", 0.3893, 0.7754, 0.9406], ["O", 0.2416, 0.7285, 0.8759], ["Al", 0.6395, 0.0101, 0.6207], ["O", 0.9626, 0.1624, 0.5876], ["O", 0.4018, 0.9722, 0.9803], ["Al", 0.5373, 0.0261, 0.7677], ["Al", 0.4101, 0.2921, 0.6317], ["O", 0.0459, 0.9935, 0.535], ["O", 0.584, 0.7275, 0.7465], ["O", 0.267, 0.5912, 0.6512], ["O", 0.9766, 0.2163, 0.9423], ["O", 0.4892, 0.3709, 0.5952], ["Al", 0.4126, 0.4564, 0.914], ["O", 0.8264, 0.0029, 0.9446], ["Al", 0.005, 0.095, 0.6423], ["O", 0.1908, 0.6327, 0.9629], ["O", 0.0117, 0.4098, 0.9026], ["O", 0.8631, 0.667, 0.8915], ["O", 0.0164, 0.0463, 0.8917], ["Al", 0.6067, 0.6006, 0.5433], ["Al", 0.1721, 0.3347, 0.5404], ["Al", 0.8538, 0.2552, 0.5789], ["O", 0.2649, 0.1564, 0.6841], ["O", 0.1235, 0.1074, 0.9818], ["O", 0.4328, 0.2025, 0.9475], ["O", 0.4709, 0.1266, 0.7338], ["O", 0.8484, 0.5859, 0.6267], ["Al", 0.1163, 0.7336, 0.8479], ["O", 0.9078, 0.6223, 0.7071], ["Al", 0.2923, 0.837, 0.5608], ["O", 0.4042, 0.4403, 0.9693], ["O", 0.5239, 0.5033, 0.7349], ["O", 0.3437, 0.8361, 0.5094], ["Al", 0.7897, 0.1172, 0.7597], ["O", 0.457, 0.0457, 0.8125], ["Al", 0.2468, 0.6846, 0.7653], ["O", 0.6475, 0.5728, 0.9593], ["O", 0.1766, 0.782, 0.7983], ["Al", 0.668, 0.5051, 0.9107], ["Al", 0.2121, 0.4911, 0.6143], ["Al", 0.0144, 0.6954, 0.7366], ["Al", 0.6319, 0.5987, 0.7236], ["Al", 0.8078, 0.8371, 0.5529], ["O", 0.3373, 0.9551, 0.6667], ["O", 0.8996, 0.3929, 0.5915], ["O", 0.3238, 0.5228, 0.5798], ["O", 0.8034, 0.4487, 0.9077], ["Al", 0.3199, 0.1161, 0.7323], ["O", 0.0556, 0.4039, 0.5204], ["O", 0.6895, 0.6908, 0.6845], ["Al", 0.7337, 0.934, 0.8306], ["Al", 0.7205, 0.7365, 0.881], ["O", 0.6741, 0.9155, 0.6669], ["Al", 0.3225, 0.116, 0.8207], ["O", 0.1527, 0.1056, 0.6128], ["O", 0.6799, 0.4633, 0.6582], ["Al", 0.3955, 0.6168, 0.6172], ["O", 0.7934, 0.2158, 0.8048], ["O", 0.6515, 0.0739, 0.49], ["O", 0.8323, 0.8717, 0.4986], ["Al", 0.379, 0.8803, 0.7126], ["Al", 0.1331, 0.0767, 0.9268], ["O", 0.1584, 0.3693, 0.9679], ["O", 0.7899, 0.2002, 0.5326], ["Al", 0.431, 0.4959, 0.7818], ["O", 0.5507, 0.4171, 0.8963], ["Al", 0.4111, 0.4305, 0.5534], ["Al", 0.8059, 0.4094, 0.6383], ["Al", 0.1457, 0.3499, 0.9145], ["O", 0.187, 0.2035, 0.9059], ["Al", 0.0437, 0.8879, 0.5745], ["Al", 0.358, 0.9155, 0.9302], ["O", 0.881, 0.8242, 0.6651], ["Al", 0.5958, 0.8134, 0.6982], ["O", 0.2245, 0.9646, 0.9291], ["O", 0.1356, 0.375, 0.5913], ["O", 0.3209, 0.5985, 0.7998], ["O", 0.7529, 0.2705, 0.6176], ["Al", 0.97, 0.2822, 0.7152], ["Al", 0.4124, 0.8684, 0.6293], ["Al", 0.2797, 0.0644, 0.6348], ["O", 0.278, 0.2021, 0.7761], ["O", 0.2884, 0.9747, 0.7484], ["O", 0.8539, 0.0232, 0.8314], ["O", 0.8331, 0.9789, 0.7355], ["O", 0.1458, 0.4146, 0.8036], ["Al", 0.0293, 0.8728, 0.6711], ["O", 0.8551, 0.3239, 0.6815], ["O", 0.2803, 0.3616, 0.6489], ["Al", 0.2136, 0.6918, 0.6834], ["O", 0.3832, 0.5903, 0.8953], ["Al", 0.7443, 0.1502, 0.8513], ["Al", 0.9238, 0.528, 0.8828], ["O", 0.1301, 0.7802, 0.6572], ["O", 0.9337, 0.5745, 0.5427], ["O", 0.5941, 0.109, 0.5763]]}, "structure_after_r2scan": {"lattice_angstrom": [[12.012, 0.0, 0.0], [0.0, 12.012, 0.0], [0.0, 0.0, 31.781]], "sites_fractional": [["In", 0.9627, 0.9612, 0.4774], ["In", 0.3034, 0.1854, 0.4942], ["In", 0.0326, 0.5119, 0.4695], ["In", 0.2333, 0.7444, 0.4739], ["In", 0.4974, 0.9939, 0.473], ["In", 0.7338, 0.2202, 0.4705], ["In", 0.5195, 0.5235, 0.4616], ["In", 0.7377, 0.7464, 0.4657], ["P", 0.1429, 0.3665, 0.4281], ["As", 0.3734, 0.1165, 0.4228], ["P", 0.1113, 0.8709, 0.4281], ["As", 0.3622, 0.6255, 0.4231], ["P", 0.6286, 0.3676, 0.4266], ["As", 0.8846, 0.119, 0.4268], ["P", 0.6138, 0.8718, 0.423], ["As", 0.8758, 0.6166, 0.4269], ["In", 0.0137, 0.2582, 0.38], ["In", 0.2339, 0.9928, 0.3784], ["In", 0.9995, 0.7444, 0.3779], ["In", 0.2387, 0.4921, 0.377], ["In", 0.5028, 0.2501, 0.3775], ["In", 0.7449, 0.0001, 0.379], ["In", 0.497, 0.7455, 0.3766], ["In", 0.7477, 0.4974, 0.3776], ["P", 0.125, 0.125, 0.3307], ["As", 0.375, 0.375, 0.3307], ["P", 0.125, 0.625, 0.3307], ["As", 0.375, 0.875, 0.3307], ["P", 0.625, 0.125, 0.3307], ["As", 0.875, 0.375, 0.3307], ["P", 0.625, 0.625, 0.3307], ["As", 0.875, 0.875, 0.3307], ["In", 0.004, 0.0, 0.2835], ["In", 0.246, 0.25, 0.2835], ["In", 0.004, 0.5, 0.2835], ["In", 0.246, 0.75, 0.2835], ["In", 0.504, 0.0, 0.2835], ["In", 0.746, 0.25, 0.2835], ["In", 0.504, 0.5, 0.2835], ["In", 0.746, 0.75, 0.2835], ["P", 0.125, 0.375, 0.2362], ["As", 0.375, 0.125, 0.2362], ["P", 0.125, 0.875, 0.2362], ["As", 0.375, 0.625, 0.2362], ["P", 0.625, 0.375, 0.2362], ["As", 0.875, 0.125, 0.2362], ["P", 0.625, 0.875, 0.2362], ["As", 0.875, 0.625, 0.2362], ["In", 0.004, 0.25, 0.189], ["In", 0.246, 0.0, 0.189], ["In", 0.004, 0.75, 0.189], ["In", 0.246, 0.5, 0.189], ["In", 0.504, 0.25, 0.189], ["In", 0.746, 0.0, 0.189], ["In", 0.504, 0.75, 0.189], ["In", 0.746, 0.5, 0.189], ["P", 0.125, 0.125, 0.1417], ["As", 0.375, 0.375, 0.1417], ["P", 0.125, 0.625, 0.1417], ["As", 0.375, 0.875, 0.1417], ["P", 0.625, 0.125, 0.1417], ["As", 0.875, 0.375, 0.1417], ["P", 0.625, 0.625, 0.1417], ["As", 0.875, 0.875, 0.1417], ["In", 0.0021, 0.9986, 0.0933], ["In", 0.2428, 0.2538, 0.0992], ["In", 0.995, 0.5097, 0.0957], ["In", 0.2588, 0.7414, 0.093], ["In", 0.5075, 0.9968, 0.0917], ["In", 0.7452, 0.2486, 0.0941], ["In", 0.5, 0.5079, 0.0929], ["In", 0.7488, 0.7495, 0.0915], ["P", 0.1278, 0.3857, 0.0576], ["As", 0.3804, 0.1478, 0.0516], ["P", 0.1341, 0.8698, 0.0491], ["As", 0.3904, 0.6337, 0.039], ["P", 0.6271, 0.3812, 0.0468], ["As", 0.8861, 0.1386, 0.0468], ["P", 0.6254, 0.8631, 0.0401], ["As", 0.8906, 0.6369, 0.0406], ["In", 0.03, 0.2707, 0.0013], ["In", 0.2421, 0.0177, 0.0102], ["In", 0.056, 0.7371, 0.9934], ["In", 0.2416, 0.4957, 0.0012], ["In", 0.4644, 0.3103, 0.003], ["In", 0.7497, 0.0124, 0.0066], ["In", 0.5414, 0.7324, 0.975], ["In", 0.7625, 0.4943, 0.0008], ["O", 0.3807, 0.187, 0.8638], ["O", 0.0362, 0.0155, 0.6923], ["O", 0.6178, 0.1255, 0.6565], ["Al", 0.8018, 0.9515, 0.6828], ["O", 0.8387, 0.0814, 0.6583], ["O", 0.008, 0.8397, 0.8571], ["O", 0.4555, 0.5246, 0.6584], ["Al", 0.2842, 0.6831, 0.924], ["Al", 0.0064, 0.4616, 0.5707], ["O", 0.3236, 0.4259, 0.7433], ["Al", 0.443, 0.0561, 0.5775], ["O", 0.0284, 0.2285, 0.6675], ["O", 0.8966, 0.4575, 0.833], ["Al", 0.8821, 0.3349, 0.9262], ["Al", 0.573, 0.4895, 0.6217], ["O", 0.5145, 0.6071, 0.8067], ["O", 0.9346, 0.7835, 0.5678], ["O", 0.3768, 0.1543, 0.6134], ["O", 0.9819, 0.8087, 0.9452], ["O", 0.1509, 0.191, 0.528], ["O", 0.5963, 0.2118, 0.8557], ["O", 0.7911, 0.867, 0.88], ["O", 0.7275, 0.5577, 0.7622], ["Al", 0.9726, 0.0085, 0.7419], ["O", 0.2233, 0.0152, 0.8343], ["O", 0.6586, 0.8043, 0.8232], ["O", 0.1411, 0.7952, 0.5627], ["O", 0.4692, 0.2985, 0.6831], ["Al", 0.8681, 0.5351, 0.7497], ["Al", 0.2109, 0.347, 0.766], ["Al", 0.0734, 0.1154, 0.565], ["O", 0.4976, 0.8906, 0.7506], ["O", 0.6915, 0.1968, 0.7228], ["Al", 0.6915, 0.9493, 0.9194], ["O", 0.6211, 0.6414, 0.493], ["Al", 0.3226, 0.2396, 0.9084], ["Al", 0.895, 0.1091, 0.9193], ["O", 0.3004, 0.7521, 0.7231], ["O", 0.7376, 0.962, 0.576], ["Al", 0.044, 0.6747, 0.5536], ["Al", 0.8123, 0.3633, 0.8038], ["Al", 0.506, 0.0929, 0.8629], ["Al", 0.5554, 0.3488, 0.8458], ["Al", 0.9864, 0.9852, 0.8421], ["O", 0.8111, 0.2117, 0.8941], ["Al", 0.1849, 0.9351, 0.7917], ["Al", 0.4817, 0.0708, 0.9551], ["O", 0.5088, 0.9397, 0.6059], ["O", 0.6763, 0.4114, 0.8218], ["O", 0.4636, 0.8043, 0.6752], ["Al", 0.3661, 0.6719, 0.8444], ["O", 0.6608, 0.6044, 0.8652], ["Al", 0.0319, 0.5039, 0.8145], ["Al", 0.6924, 0.0815, 0.5437], ["O", 0.8939, 0.392, 0.7571], ["O", 0.3098, 0.3393, 0.5287], ["Al", 0.4215, 0.4345, 0.7007], ["Al", 0.6493, 0.5538, 0.8115], ["Al", 0.5329, 0.7644, 0.7893], ["O", 0.0891, 0.5739, 0.5918], ["O", 0.045, 0.9915, 0.7907], ["O", 0.8685, 0.3704, 0.9807], ["O", 0.621, 0.0396, 0.9595], ["O", 0.2887, 0.3823, 0.9], ["O", 0.5188, 0.6142, 0.5941], ["O", 0.0014, 0.9519, 0.6222], ["O", 0.0474, 0.6017, 0.8573], ["Al", 0.7561, 0.2042, 0.668], ["Al", 0.9159, 0.798, 0.8987], ["O", 0.1049, 0.6484, 0.5014], ["O", 0.6666, 0.0337, 0.788], ["O", 0.1146, 0.3282, 0.7243], ["Al", 0.5554, 0.1864, 0.6997], ["O", 0.7249, 0.7076, 0.5605], ["O", 0.3469, 0.7549, 0.6049], ["O", 0.6524, 0.0229, 0.8705], ["O", 0.6849, 0.5002, 0.5767], ["O", 0.3092, 0.9619, 0.5911], ["O", 0.1372, 0.6341, 0.7302], ["O", 0.4192, 0.7916, 0.8226], ["O", 0.4091, 0.0703, 0.5233], ["O", 0.5, 0.4941, 0.5241], ["O", 0.635, 0.8075, 0.9235], ["Al", 0.8054, 0.5868, 0.5764], ["Al", 0.1652, 0.2723, 0.6751], ["O", 0.9701, 0.6064, 0.7804], ["O", 0.4433, 0.3917, 0.8179], ["O", 0.006, 0.84, 0.7315], ["Al", 0.8285, 0.6852, 0.6659], ["O", 0.4516, 0.0085, 0.9048], ["O", 0.9245, 0.1599, 0.7449], ["O", 0.3832, 0.7808, 0.9405], ["O", 0.2374, 0.7279, 0.8744], ["Al", 0.6307, 0.009, 0.6214], ["O", 0.9517, 0.1638, 0.5891], ["O", 0.396, 0.9758, 0.9806], ["Al", 0.5277, 0.0215, 0.7706], ["Al", 0.3988, 0.2892, 0.6333], ["O", 0.0355, 0.9919, 0.5371], ["O", 0.5828, 0.7106, 0.74], ["O", 0.255, 0.5883, 0.6524], ["O", 0.9685, 0.2166, 0.9427], ["O", 0.4807, 0.3719, 0.5988], ["Al", 0.4076, 0.4609, 0.9139], ["O", 0.8187, 0.0026, 0.9434], ["Al", 0.9954, 0.0965, 0.6436], ["O", 0.1888, 0.6382, 0.9625], ["O", 0.0027, 0.4125, 0.9025], ["O", 0.8504, 0.668, 0.8902], ["O", 0.0101, 0.0491, 0.8921], ["Al", 0.5994, 0.6014, 0.5475], ["Al", 0.1644, 0.3331, 0.541], ["Al", 0.8424, 0.2579, 0.5813], ["O", 0.2548, 0.1569, 0.685], ["O", 0.1196, 0.1135, 0.9829], ["O", 0.4252, 0.2072, 0.9481], ["O", 0.4638, 0.1093, 0.7317], ["O", 0.8457, 0.5767, 0.6295], ["Al", 0.1097, 0.7347, 0.8483], ["O", 0.9031, 0.6253, 0.7081], ["Al", 0.2822, 0.8326, 0.5641], ["O", 0.3986, 0.4447, 0.9694], ["O", 0.5187, 0.4923, 0.7366], ["O", 0.3365, 0.8268, 0.5136], ["Al", 0.7802, 0.1225, 0.7602], ["O", 0.4485, 0.0537, 0.8138], ["Al", 0.2379, 0.6868, 0.7662], ["O", 0.6415, 0.5779, 0.958], ["O", 0.1656, 0.7844, 0.7984], ["Al", 0.6611, 0.5112, 0.9089], ["Al", 0.2017, 0.4892, 0.615], ["Al", 0.007, 0.6984, 0.7386], ["Al", 0.6288, 0.5767, 0.7148], ["Al", 0.7987, 0.8351, 0.5556], ["O", 0.3305, 0.9583, 0.6701], ["O", 0.8907, 0.3941, 0.5922], ["O", 0.3157, 0.521, 0.5814], ["O", 0.7951, 0.4518, 0.9084], ["Al", 0.311, 0.1115, 0.7324], ["O", 0.0496, 0.4047, 0.5205], ["O", 0.6866, 0.6843, 0.6777], ["Al", 0.7247, 0.9383, 0.8296], ["Al", 0.706, 0.7408, 0.8772], ["O", 0.6654, 0.9153, 0.6689], ["Al", 0.3139, 0.1202, 0.8217], ["O", 0.1433, 0.1056, 0.6138], ["O", 0.6687, 0.4715, 0.6653], ["Al", 0.3837, 0.6148, 0.6195], ["O", 0.7825, 0.222, 0.8049], ["O", 0.6465, 0.0754, 0.4909], ["O", 0.8239, 0.8687, 0.5013], ["Al", 0.3743, 0.8777, 0.7161], ["Al", 0.1253, 0.0825, 0.9275], ["O", 0.1482, 0.3777, 0.9672], ["O", 0.7793, 0.2021, 0.5352], ["Al", 0.4212, 0.4978, 0.7821], ["O", 0.5449, 0.4199, 0.897], ["Al", 0.4046, 0.4287, 0.5556], ["Al", 0.7973, 0.4177, 0.6406], ["Al", 0.138, 0.3563, 0.9138], ["O", 0.1792, 0.2095, 0.9068], ["Al", 0.0342, 0.8868, 0.5768], ["Al", 0.351, 0.9207, 0.9304], ["O", 0.8725, 0.8268, 0.6663], ["Al", 0.5985, 0.7965, 0.6939], ["O", 0.217, 0.9698, 0.9307], ["O", 0.1262, 0.3735, 0.5917], ["O", 0.3074, 0.5964, 0.7999], ["O", 0.7402, 0.2798, 0.6199], ["Al", 0.9616, 0.2851, 0.7167], ["Al", 0.4018, 0.8716, 0.6319], ["Al", 0.2694, 0.0638, 0.6365], ["O", 0.2722, 0.2019, 0.7757], ["O", 0.2788, 0.9729, 0.7498], ["O", 0.8455, 0.0283, 0.8324], ["O", 0.824, 0.9825, 0.7366], ["O", 0.1359, 0.4105, 0.8055], ["Al", 0.021, 0.8749, 0.6731], ["O", 0.8473, 0.3288, 0.6826], ["O", 0.2703, 0.3599, 0.6496], ["Al", 0.2035, 0.6912, 0.6842], ["O", 0.3831, 0.5953, 0.895], ["Al", 0.736, 0.1544, 0.8513], ["Al", 0.9135, 0.5308, 0.8826], ["O", 0.1194, 0.7804, 0.6586], ["O", 0.924, 0.5741, 0.5441], ["O", 0.5841, 0.1078, 0.5769]]}, "definitions": "The barrier for holes is the channel's valence edge less the insulator's, and that for electrons is the insulator's conduction edge less the channel's. By our own rule, the glass's valence edge passes over one filled level for every 20 anions, which in oxides usually puts it 0.2 to 0.7 eV under the highest, and with nitrogen can put it further. Its conduction edge passes over up to as many empty levels that are spread over fewer than ten atoms.", "run_times": ["r²SCAN and HSE06 on the channel's crystal in our DFT code (8 atoms): 118 s on 16 vCPUs (AMD EPYC).", "melt, quench and vibrations of the glass with PET-MAD, 6 runs (125 atoms): 1,840 to 2,189 s each on 4 vCPUs (Intel Xeon).", "r²SCAN relaxation of the glass in our DFT code, 6 runs (125 atoms): 111 to 282 s each on 16 vCPUs (AMD EPYC, Intel Xeon).", "levels of the glass in our DFT code, once with HSE06 and twice with dielectric-dependent PBE0, 6 runs (125 atoms): 141 to 354 s each on 16 vCPUs (AMD EPYC, Intel Xeon).", "melt and quench of the insulator on the channel with PET-MAD, 10 runs (275 atoms): 788 to 2,687 s each on 16 vCPUs (AMD EPYC, Intel Xeon).", "r²SCAN relaxation of the stack in our DFT code, 10 runs (275 atoms): 160 to 617 s each on 16 vCPUs (AMD EPYC, Intel Xeon)."]}